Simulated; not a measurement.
{"formula": "Cu2CdSiSe4", "space_group": "Pmn2_1", "property": "Seebeck coefficient against doping and temperature", "of": {"carriers": "electrons"}, "method": {"name": "Boltzmann equation at a constant relaxation time, on r²SCAN's bands with spin–orbit coupling", "program": "The DFT code and BoltzTraP2 26.3.1", "known_error": "In our tests on 18 doped crystals with gaps under 1 eV in r²SCAN, it missed 76 measured coefficients by 24 μV/K in the median, and nine in ten by under 100. Our checks add no k-points between the lines that a note describes, so a value can occasionally be off by several times what they show, above all where many bands cross near an edge, as in a supercell."}, "notes": ["Each mass is that of one parabolic band with as many electrons and the same conductivity or Seebeck coefficient. Those are of the electrons alone, and count the undoped crystal's own among them.", "The values without an axis are for grains of all orientations side by side.", "While one sign of carrier conducts, the coefficient depends on how the relaxation time changes with energy, and not on its length. The second set of values has scattering in proportion to the density of states, which in doped crystals missed measurements by more, nearly always falling short, and sometimes had the wrong sign.", "Doping only moves the Fermi level in the static crystal's bands, which is crude at 10²¹ per cm³. Phonon drag and polarons are left out, and whether the crystal can be so doped or so heated isn't calculated.", "The remaining notes are on the crystal's structure and ground state.", "r²SCAN puts Cu's and Ag's filled d levels too high, so such a compound's gap is typically 0.6 to 1.1 eV too narrow, and can close."], "caution": "Some of these results are doubtful; see the notes after them.", "values": {"net_doping_per_cm3": [1e+18, 1e+19, 1e+20, 1e+21], "seebeck_coefficient_microvolt_per_K": {"300 K": [-228, -81, -24, null], "600 K": [-321, -146, -48, null], "900 K": [-365, -196, -77, null]}, "seebeck_coefficient_with_scattering_by_density_of_states_microvolt_per_K": {"300 K": [-178, -43, -2, null], "600 K": [-261, -90, -6, null], "900 K": [-307, -130, -11, null]}, "seebeck_coefficient_by_axis_microvolt_per_K": {"a": {"300 K": [null, -82, -26, null], "600 K": [-323, -149, -54, null], "900 K": [-364, -202, -89, null]}, "b": {"300 K": [-227, -80, -23, null], "600 K": [-319, -144, -46, null], "900 K": [-367, -194, -73, null]}, "c": {"300 K": [-228, -80, -22, null], "600 K": [-320, -144, -44, null], "900 K": [-365, -193, -66, null]}}, "conductivity_over_relaxation_time_1e18_per_ohm_m_s": {"300 K": [0.21, 1.9, 12, null], "600 K": [0.19, 1.7, 11, null], "900 K": [0.18, 1.6, 11, null]}, "conductivity_over_relaxation_time_by_axis_1e18_per_ohm_m_s": {"a": {"300 K": [null, 1.9, 13, null], "600 K": [0.2, 1.8, 13, null], "900 K": [0.19, 1.7, 13, null]}, "b": {"300 K": [0.19, 1.7, 10, null], "600 K": [0.17, 1.6, 9.9, null], "900 K": [0.16, 1.4, 9.4, null]}, "c": {"300 K": [0.22, 2.0, 12, null], "600 K": [0.2, 1.8, 11, null], "900 K": [0.19, 1.6, 11, null]}}, "undoped_seebeck_coefficient_microvolt_per_K": {"600 K": -520, "900 K": -356}, "undoped_seebeck_coefficient_with_scattering_by_density_of_states_microvolt_per_K": {"600 K": -648, "900 K": -419}, "undoped_seebeck_coefficient_by_axis_microvolt_per_K": {"a": {"600 K": -404, "900 K": -290}, "b": {"600 K": -597, "900 K": -405}, "c": {"600 K": -583, "900 K": -386}}, "undoped_conductivity_over_relaxation_time_1e18_per_ohm_m_s": {"600 K": 0.0021, "900 K": 0.052}, "undoped_conductivity_over_relaxation_time_by_axis_1e18_per_ohm_m_s": {"a": {"600 K": 0.0024, "900 K": 0.059}, "b": {"600 K": 0.0018, "900 K": 0.045}, "c": {"600 K": 0.0021, "900 K": 0.053}}, "undoped_carriers_of_each_sign_per_cm3": {"600 K": 9900000000000000.0, "900 K": 2.8e+17}, "fermi_level_above_the_conduction_band_bottom_eV": {"300 K": [0.01, 0.12, 0.45, null], "600 K": [-0.06, 0.1, 0.44, null], "900 K": [-0.14, 0.06, 0.41, null]}, "conductivity_mass_in_electron_masses": {"300 K": [0.13, 0.15, 0.24, null], "600 K": [0.15, 0.16, 0.25, null], "900 K": [0.17, 0.18, 0.26, null]}, "seebeck_mass_in_electron_masses": {"300 K": [0.12, 0.13, 0.17, null], "600 K": [0.13, 0.14, 0.18, null], "900 K": [0.14, 0.14, 0.19, null]}, "highest_power_factor_over_relaxation_time_1e10_W_per_m_K2_s": {"300 K": 1.3, "600 K": 3.7, "900 K": 6.9}, "doping_at_that_power_factor_per_cm3": {"300 K": 4e+18, "600 K": 1e+19, "900 K": 1e+20}, "seebeck_coefficient_at_that_power_factor_microvolt_per_K": {"300 K": -134, "600 K": -134, "900 K": -70}, "with_a_coefficient_of_at_least_100_microvolt_per_K": {"highest_power_factor_over_relaxation_time_1e10_W_per_m_K2_s": {"900 K": 6.7}, "doping_at_that_power_factor_per_cm3": {"900 K": 3e+19}, "seebeck_coefficient_at_that_power_factor_microvolt_per_K": {"900 K": -130}}, "gap_of_these_bands_eV": 0.78}, "structure": {"cell": {"a": 8.016, "b": 6.809, "c": 6.569}, "sites": [["Cu", "4b", 0.2521, 0.1755, 0], ["Cd", "2a", 0, 0.6514, 0.0052], ["Si", "2a", 0, 0.3218, 0.5073], ["Se", "2a", 0, 0.2924, 0.1576], ["Se", "2a", 0, 0.6474, 0.6003], ["Se", "4b", 0.2277, 0.1572, 0.635]], "relaxed_in": "r²SCAN", "starting_structure": "a calculated one from the Materials Project"}, "ground_state": {"method": "r²SCAN", "program": "dft", "energy_above_hull_meV_per_atom": 0, "magnetic_order": "none"}, "notes_on_the_results": {"notes": ["The undoped crystal's own electrons and holes change the coefficient by 10 μV/K or more up to 10¹⁸ per cm³ at 900 K, and the second set's often at heavier doping and lower temperature too. Those values hang on the gap, and on giving electrons and holes the same relaxation time. r²SCAN usually makes a gap too narrow. HSE06 gives these bands a gap of 1.53 eV.", "The bands have a gap of 0.78 eV, against a gap of 0.80 eV without spin–orbit coupling.", "Within 0.3 eV of their bottom, the conduction bands have minima at Γ (one valley).", "The sums count the calculated bands' states within 1.2 eV of the band edges, with BoltzTraP2's limit on the Fermi function's argument (fd._FD_XMAX) set to 60. For the second set, our script finds the mean squared velocity at each energy in bins of 0.005 meV, on up to eight randomly shifted k-meshes.", "BoltzTraP2 interpolated the bands from 467 k-points that symmetry leaves distinct, and misses further points near the edges by about 1 meV. The crystal's lattice planes lie up to 8.0 Å apart, so each k-point near a band edge was put on a line of 12 across the zone, at right angles to those planes. As a check, the sums were repeated with lines of half as many, and with a Fourier series that is smoother from one line to the next, each time with other random shifts. That changes the given tables of Seebeck coefficients and conductivities by 4% or less, with a coefficient's size taken as at least 86 μV/K and at most 500. Any that it changes by over 5%, or doesn't give, is null, as is an axis's coefficient wherever its conductivity is. So is any mass or power factor that rests on one, or itself changes by over 10%, or whose best doping isn't settled.", "The undoped values hang on the gap, and the coefficient above all on the assumption that electrons and holes have the same relaxation time. At 600 K they hold only for a perfect crystal, since a real one's defects can outnumber so few carriers. At 300 K so few carriers cross the gap that they aren't given.", "A Seebeck coefficient is also null where the Fermi level would lie over 0.5 eV beyond the gap, which wasn't calculated.", "The highest power factor is sought among the dopings of 10¹⁷ to 10²¹ per cm³ that give the coefficient the carriers' own sign, and leave the Fermi level within 0.5 eV of the gap. At 900 K it is still rising at one of those limits. At 900 K its coefficient is under 100 μV/K in size, so the carriers' own conduction of heat would leave a poor thermoelectric."]}, "run_times": {"this_property": ["r²SCAN+SOC single point with band energies, 7 runs (16 atoms, 54 k-points): from 34 s (bands at 9 k-points) to 12 min (bands at 120 k-points) on 16 vCPUs, summing to 32 min.", "BoltzTraP2, band interpolation and Boltzmann transport, 3 runs (16 atoms, 20 bands): from 36 s to 58 s (both of those: 467 irreducible k-points) on 4 vCPUs (Intel Xeon), summing to 2.3 min.", "BoltzTraP2, band interpolation and search for valleys (16 atoms, 20 bands, 112 irreducible k-points): 7 s on 4 vCPUs (AMD EPYC).", "Together these used 8.7 vCPU-hours."]}}